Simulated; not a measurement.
{"formula": "NiInGa2", "space_group": "Cmcm", "property": "electric field gradients and quadrupole couplings", "method": {"name": "r²SCAN", "program": "our DFT code", "known_error": "In our tests on 74 crystals, 83 quadrupole couplings of various elements lay typically 10% from the measured ones, and within 25% four times in five, though small ones can be far off."}, "notes": ["The gradients are for atoms at rest. Vzz is the tensor's principal value of largest size. A coupling is the size of eQVzz/h, for the isotope's tabulated quadrupole moment Q (Stone, IAEA, INDC(NDS)-0833, 2021).", "Spin–orbit coupling is left out, which can move the gradients at and beside In. In our tests it moved some heavy elements' by next to nothing, and Bi's in Bi₂Se₃ by over half.", "The gradient at Ni is less sure than the known error says. In our repeats of gradients over 0.3 × 10²¹ V/m² that passed our other checks, our DFT code's and VASP's sizes differed by over a quarter at 17 of 48 sites of Ni and 12 of 44 of Ir, against 4% of all others."], "caution": "Some of these results are doubtful; see the notes after them.", "structure": {"cell": {"a": 3.754, "b": 9.016, "c": 7.69}, "sites": [["Ni", "4c", 0, 0.2213, 0.25], ["In", "4c", 0, 0.9384, 0.25], ["Ga", "8f", 0, 0.3518, 0.5461]], "relaxed_in": "r²SCAN", "starting_structure": "a calculated one from the Alexandria database"}, "values": {"sites": {"Ni": {"Vzz_1e21_V_per_m2": -1.52, "asymmetry": 0.51, "isotope": "61Ni", "quadrupole_coupling_size_MHz": 5.94, "highest_NQR_line_MHz": 3.09}, "In": {"Vzz_1e21_V_per_m2": -15.9, "asymmetry": 0.92, "isotope": "115In", "quadrupole_coupling_size_MHz": 297, "highest_NQR_line_MHz": 45.9}, "Ga": {"Vzz_1e21_V_per_m2": 2.85, "asymmetry": 0.6, "Vzz_axis": "towards a neighbouring Ga", "isotope": "69Ga", "quadrupole_coupling_size_MHz": 11.8, "highest_NQR_line_MHz": 6.23}}}, "ground_state": {"method": "r²SCAN", "program": "our DFT code", "energy_above_hull_meV_per_atom": 102, "magnetic_order": "none"}, "notes_on_the_results": {"notes": ["By Löwdin's projections, Ga's p orbital along the axis of Vzz holds 0.69 electrons, and the two across it 0.75 each on average. These counts move charge from anions to cations, so they compare only between sites with like neighbours, and to about 0.03 electron. In our tests an imbalance of under 0.2 electron followed the gradient poorly.", "At Ni and In, a coarser mesh of k-points may change the gradient by up to a quarter, or by 0.04 × 10²¹ V/m² where it is small.", "Where the asymmetry is near 1, Vzz's sign and axis say little."]}, "run_times": {"this_property": ["Our DFT code, r²SCAN single point with electric field gradients, 2 runs (8 atoms): 12 s (1,512 k-points) and 26 s (3,456 k-points) on 16 vCPUs (AMD EPYC).", "Our DFT code, r²SCAN single point (8 atoms, 800 k-points): 41 s on 4 vCPUs (AMD EPYC).", "Together these used 13 vCPU-minutes."]}}